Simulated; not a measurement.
{"formula": "Ba2CdTe3", "space_group": "Pnma", "property": "electronic permittivity and Born charges", "method": {"name": "HSE06 perturbation theory, with the ions held, on the structure from r²SCAN+rVV10", "program": "dft", "known_error": "In our tests of HSE06 on 19 crystals without moments, the electronic permittivity was typically 2% from the measured one, and at worst 35% too low."}, "notes": ["Those differ slightly, which adds to the error of any difference between the runs, and can by itself fail a check.", "The indices and the reflectance, at normal incidence, hold well below the gap and above the vibrations, and the polarisability is by Clausius and Mossotti's relation. A single permittivity is a mean over directions, and the single index and the reflectance follow from the mean electronic permittivity. The principal indices are listed lowest first, and the birefringence is their spread.", "Tensors have x along a and y in the plane of a and b, and a Born tensor is that of the atom at its site's listed position, with a row for each direction of the field. An element's sites are numbered in the structure's order.", "The structure's stability wasn't tested in HSE06.", "The values leave out spin–orbit coupling.", "The remaining notes are on the crystal's structure and ground state.", "The gap in r²SCAN+rVV10 is typically 20 to 30% too narrow, by our tests.", "With spin–orbit coupling a gap in r²SCAN+rVV10 is usually too narrow, so it needn't be nearer the real one than the gap without."], "caution": "The crystal's structure or ground state is in some doubt; see the notes after the results.", "values": {"electronic_permittivity": 6.34, "refractive_index": 2.52, "principal_refractive_indices": [2.508, 2.512, 2.534], "birefringence": 0.026, "reflectance_below_the_gap": 0.186, "electronic_polarisability_Å3_per_formula_unit": 34.3, "electronic_permittivity_tensor": [[6.29, 0, 0], [0, 6.42, 0], [0, 0, 6.31]], "born_charges_e": [{"site": "Ba1", "mean": 2.55, "tensor": [[2.52, 0, -0.33], [0, 2.87, 0], [-0.49, 0, 2.27]]}, {"site": "Ba2", "mean": 2.82, "tensor": [[2.99, 0, -0.1], [0, 2.36, 0], [-0.1, 0, 3.11]]}, {"site": "Cd", "mean": 2.03, "tensor": [[1.87, 0, 0], [0, 2.34, 0], [-0.05, 0, 1.89]]}, {"site": "Te1", "mean": -2.5, "tensor": [[-2.3, 0, -0.26], [0, -3.2, 0], [-0.15, 0, -2.0]]}, {"site": "Te2", "mean": -2.45, "tensor": [[-2.31, 0, 0.06], [0, -2.19, 0], [-0.06, 0, -2.84]]}, {"site": "Te3", "mean": -2.46, "tensor": [[-2.77, 0, 0.03], [0, -2.18, 0], [0.11, 0, -2.43]]}]}, "structure": {"cell": {"a": 9.846, "b": 4.761, "c": 19.136}, "sites": [["Ba", "4c", 0.0734, 0.25, 0.2133], ["Ba", "4c", 0.2463, 0.25, 0.9616], ["Cd", "4c", 0.1301, 0.25, 0.6357], ["Te", "4c", 0.0115, 0.25, 0.403], ["Te", "4c", 0.1936, 0.25, 0.7794], ["Te", "4c", 0.3872, 0.25, 0.5714]], "relaxed_in": "r²SCAN+rVV10", "starting_structure": "a measured one from the Crystallography Open Database"}, "ground_state": {"method": "r²SCAN+rVV10", "program": "dft", "energy_above_hull_meV_per_atom": 0, "magnetic_order": "none"}, "notes_on_the_results": {"notes": ["The field's first k-mesh was too coarse, so HSE06's response is from a finer one.", "The remaining notes are on the crystal's structure and ground state.", "The ground state's band edges weren't searched for again with spin–orbit coupling, so its gap with that may be too wide."]}, "run_times": {"this_property": ["HSE06 single point (24 atoms, 6 k-points): 39 s on 16 vCPUs (Intel Xeon).", "HSE06 DFPT permittivity and Born charges with their ground state (24 atoms, 6 k-points): 31 min on 32 vCPUs (Intel Xeon).", "r²SCAN DFPT permittivity and Born charges with their ground state (24 atoms, 6 k-points): 4.6 min on 16 vCPUs (Intel Xeon).", "r²SCAN DFPT permittivity and Born charges with their ground state (24 atoms, 16 k-points, 64-point k-mesh for the density and further k-points of its own for the field's response): 15 min on 4 vCPUs (Intel Xeon 6975P-C).", "HSE06 DFPT permittivity and Born charges with their ground state (24 atoms, 24 k-points, further k-points of its own for the field's response): 20 min on 32 vCPUs (Intel Xeon).", "Together these used 29 vCPU-hours."]}}